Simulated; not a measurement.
{"series": "Guests put into the same voids of amorphous Ru₈₀P₂₀, in which only the guest changes", "guest": "Bi", "host": "amorphous Ru₈₀P₂₀", "what": "One extra Bi atom, put in turn into each cell's roomiest void and the roomiest that lies 4.5 Å or more from that, and the lowest way that was found out of the place in which it comes to rest. That can be the site of a host atom, which it has pushed away. These are single hops, often uphill or with neighbours moving too, and not a path across the film.", "method": "Plane-wave PAW DFT in our DFT code, in neutral cells at the host's own lattice, with a Gaussian smearing of 0.1 eV and no vibrational terms. r²SCAN relaxed the atoms to about 0.025 eV/Å, and ran climbing-image elastic bands to 0.06, at the one k-point (¼, ¼, ¼) and without the program's default test that a top has only one unstable direction. Its energies are single points with a search for lower electronic states, on a shifted 2×2×2 mesh, with a smooth cutoff centred on 510 eV, and are extrapolated to no smearing. PBEsol and RPBE have the same structures, scaled to the host's volume in that functional, with no relaxation or search of their own, so a very low barrier can come out negative. They start from r²SCAN's state, or for a foreign guest from V to Ni afresh, with a moment on it.", "search": "The learned potential PET-MAD-S 1.6 let the guest fall, up to six times, to any lower state that it found within 2 Å or behind a barrier under 0.3 eV. It then pulled it in up to 16 directions until it rested in a well 2 Å or more away, and relaxed up to six of those paths. r²SCAN ran up to four of the lowest. From r²SCAN's start, another learned potential then made bands to up to 32 points around the guest, and r²SCAN ran up to three of the lowest. Where r²SCAN met a lower start, both searches proposed again from there, for up to six rounds in all. r²SCAN's lowest band from the last start that moves the guest 1.8 Å or more is given, with any that ends in a well preferred.", "definitions": "The solution energy is the cell's with the guest, less the host's and that of an atom of the guest's element. Where the host relaxed to a lower state once the guest was taken out, that state is the reference (host_settled_by_eV). The barrier is the path's top over its start, and the top over the element is the sum of those two. Any settling of the glass along the path counts in its top and end. An element's reference is its crystal, relaxed in each functional: rhombohedral Bi. A rate is (kT/h) exp(−barrier/kT), with that prefactor assumed, for a guest that is already at the start. It ignores the hop back, and so is no rate of diffusion. Neighbours lie within 0.45 Å of the sum of the two covalent radii. Charges and volumes are Bader's, and are null where the program warned of unstable basins at or beside the guest, and for Be, whose charges proved erratic. Moments are Hirshfeld's, and in a host that is otherwise no magnet a small one on the cell alone may be an artefact. atoms_near lists those within 3.6 Å of the guest, by their x, y and z from it in Å. band is at the one k-point, and gives each image's distance of the guest from its start in Å, and its energy in eV. Of the other bands, an unfinished one was usually stopped as too high, so its top is no saddle, and one to no well ends under 0.05 eV below its top. band's_warnings are the program's own codes. estimated_change_at_a_relaxed_volume_eV comes from the pressures and the bulk modulus, and isn't included in any value.", "lab_check": "This missed its check. In 16 scored cases in Pd–Cu–Si and Fe–Ni–B glasses, the main method's mean barrier was on average 58% from the measured activation energy of diffusion (as tabulated by Faupel et al., Rev. Mod. Phys., 2003), and too low in all, where our mark was 25%. So these single hops' barriers and rates shouldn't be taken for those of long-range diffusion. Changes between guests in one glass were off by a mean of 0.84 eV, or 95% of their measured size, and 29 of the 45 over 0.3 eV had the right sign. No solution energy was checked.", "known_errors": "Sites differ, so in nitrides and carbides a case's mean solution energy has a standard error of about 0.24 eV (34% of its typical size), and its mean barrier one of 0.23 eV (18%). In other hosts those are 0.16 eV (26%) and 0.18 eV (16%). A missed path leaves a barrier too high, and a missed site leaves a solution energy too high and usually its barrier too low. A settling of the glass that no run exposed counts as binding, and leaves a solution energy too low. The later rounds of the search lowered the first round's top by over 0.1 eV in 161 of 791 voids. In 5% of hops the motion across the top is chiefly the host's, so the barrier of the guest's own step may differ. In 15 cases, a search twice as hard from another seed moved 90 solution energies by a mean of 0.24 eV (31% of their mean size): 22 down and 14 up by over 0.1 eV, and at worst by 2.0. It moved 88 barriers by a mean of 0.29 eV (22% of their mean size): 22 down and 24 up by over 0.1 eV, and at worst by 2.5. It moved those 15 cases' mean barriers by a mean of 0.16 eV (12% of their mean size). Going from the one k-point to the mesh moved 1309 barriers of voids and vacancies by a mean of 0.05 eV (5% of their mean size), and a 3×3×3 mesh then moved 16 voids' barriers by a mean of 0.02 eV (1% of their mean size). VASP's r²SCAN, on the same structures, differed from 23 barriers by a mean of 0.005 eV (0.5% of their mean size). The test of a top's order left 13 voids' barriers unchanged, 12 of them in metallic glasses. Three more, in trial cells of nitrides, gave no comparison, as the repeat found a lower start. No larger cell was tried.", "the_host": {"cells": "3 periodic cells with no surface, chosen from four or five for a low energy and no strong Bragg peak, though so small a cell can be partly ordered or demixed. Learned potentials quenched them from the melt (NEP89, under 1 GPa, at about 2 and 40 K/ps). The learned PET-MAD-S 1.6 annealed each briefly and kept whichever of 500 or more local disturbances, swaps of unlike atoms among them, lowered it, and r²SCAN relaxed it to about zero stress. Such a glass can still settle further, and a deposited film can be more porous, less pure or crystalline.", "atoms_in_a_cell": {"P": 20, "Ru": 80}, "in_r²SCAN_without_spin": {"density_g_cm3": 10.66, "one_cell's_rough_bulk_modulus_GPa": 290, "states_at_the_Fermi_level_per_eV_and_atom": 0.82, "mean_Bader_charges_e": {"P": -0.18, "Ru": 0.04}}}, "over_the_voids": {"solution_energy_eV": {"count": 6, "mean": {"r²SCAN": 2.28, "PBEsol": 2.11, "RPBE": 2.17}, "r²SCAN's_range": [1.12, 3.65], "r²SCAN's_standard_error": 0.39, "methods'_agreement_beyond_0.05_eV": {"on_each_member's_sign": {"agree": 6, "disagree": 0}, "on_each_pair's_order": {"agree": 12, "disagree": 0, "too_close_to_tell": 3}}}, "barrier_eV": {"count": 6, "mean": {"r²SCAN": 2.16, "PBEsol": 2.27, "RPBE": 2.0}, "r²SCAN's_range": [1.6, 2.52], "r²SCAN's_standard_error": 0.13, "methods'_agreement_beyond_0.05_eV": {"on_each_member's_sign": {"agree": 6, "disagree": 0}, "on_each_pair's_order": {"agree": 11, "disagree": 2, "too_close_to_tell": 2}}}, "top_over_the_element_eV": {"count": 6, "mean": {"r²SCAN": 4.44, "PBEsol": 4.37, "RPBE": 4.16}, "r²SCAN's_range": [3.47, 5.25], "r²SCAN's_standard_error": 0.3, "methods'_agreement_beyond_0.05_eV": {"on_each_member's_sign": {"agree": 6, "disagree": 0}, "on_each_pair's_order": {"agree": 13, "disagree": 2}}}}, "voids": [{"cell": 1, "took_the_site_of_a_host_atom": "P", "solution_energy_eV": {"r²SCAN": 2.46, "PBEsol": 2.65, "RPBE": 2.43}, "barrier_eV": {"r²SCAN": 2.52, "PBEsol": 2.54, "RPBE": 2.25}, "top_over_the_element_eV": {"r²SCAN": 4.97, "PBEsol": 5.2, "RPBE": 4.69}, "end_over_start_eV": {"r²SCAN": 2.37, "PBEsol": 2.33, "RPBE": 2.05}, "log10_of_the_hop's_rate_per_s": {"100 °C": {"r²SCAN": -21.1, "PBEsol": -21.5, "RPBE": -17.5, "spread": 4.0}, "400 °C": {"r²SCAN": -5.7, "PBEsol": -5.9, "RPBE": -3.7, "spread": 2.2}}, "in_r²SCAN": {"start's_distance_from_the_void_Å": 1.8, "at_the_start": {"neighbours": {"Ru": {"count": 8, "shortest_Å": 2.56, "mean_Å": 2.74}}, "charge_e": 0.49, "volume_Å³": 18.2, "moment_μB": 0.0, "atoms_near": "Ru 1.27 1.91 1.12; Ru -0.20 -2.52 -0.63; Ru -1.15 0.66 2.29; Ru 2.17 -1.22 -1.00; Ru -1.84 -0.74 -1.83; Ru -1.07 1.76 -1.97; Ru -2.63 1.27 0.01; Ru -2.50 -1.26 0.87; P 2.99 1.01 -0.98; Ru -0.81 3.32 0.08; Ru 1.50 2.76 -1.41; Ru 0.45 -1.71 -2.98; Ru 3.28 0.09 1.18; Ru 2.38 -2.36 1.26"}, "host_atoms_displaced_over_1_Å_at_the_start": {"P": 1, "Ru": 3}, "rise_in_the_cell's_pressure_on_insertion_GPa": 7.05, "estimated_change_at_a_relaxed_volume_eV": {"solution_energy": -0.74, "barrier": -0.34}, "at_the_top": {"neighbours": {"P": {"count": 1, "shortest_Å": 2.91, "mean_Å": 2.91}, "Ru": {"count": 10, "shortest_Å": 2.61, "mean_Å": 2.88}}, "charge_e": 0.49, "volume_Å³": 18.6, "moment_μB": 0.0, "atoms_near": "Ru -0.59 -1.18 -2.26; Ru -1.50 2.08 0.71; Ru 1.24 1.75 1.67; Ru 1.18 -1.15 2.21; Ru -2.66 0.15 -0.96; P 1.09 -2.39 -1.26; Ru 2.73 -1.10 -0.31; Ru -1.97 -2.25 0.04; Ru 1.74 0.13 -2.47; P -0.75 1.20 2.76; Ru -2.62 -0.28 1.67; Ru 0.81 2.92 -0.77; P 2.89 0.16 1.64; Ru 3.06 1.46 -0.43"}, "moving_most_across_the_top": "the guest", "at_the_end": {"neighbours": {"P": {"count": 1, "shortest_Å": 2.92, "mean_Å": 2.92}, "Ru": {"count": 9, "shortest_Å": 2.71, "mean_Å": 2.88}}, "charge_e": 0.55, "volume_Å³": 18.9, "moment_μB": 0.0}, "jump_Å": 2.64, "neighbours_left_behind": 5, "other_atoms_that_moved_over_1_Å": ["Ru 2.4", "Ru 2.1", "P 1.2"], "band": [[0.0, 0.0], [0.2, 0.06], [0.6, 0.51], [0.8, 0.75], [1.1, 0.89], [1.4, 1.35], [1.5, 2.15], [1.8, 2.32], [2.1, 2.6], [2.6, 2.56], [2.6, 2.29]], "other_bands'_tops_eV": ["2.78"], "proposed_paths_that_gave_no_band": 2, "moved_with_spin": false, "rise_in_the_cell's_pressure_from_start_to_top_GPa": 1.47}}, {"cell": 1, "took_the_site_of_a_host_atom": "P", "solution_energy_eV": {"r²SCAN": 2.43, "PBEsol": 2.33, "RPBE": 2.35}, "barrier_eV": {"r²SCAN": 2.07, "PBEsol": 2.25, "RPBE": 1.94}, "top_over_the_element_eV": {"r²SCAN": 4.51, "PBEsol": 4.59, "RPBE": 4.3}, "end_over_start_eV": {"r²SCAN": 1.88, "PBEsol": 1.99, "RPBE": 1.76}, "log10_of_the_hop's_rate_per_s": {"100 °C": {"r²SCAN": -15.1, "PBEsol": -17.6, "RPBE": -13.4, "spread": 4.2}, "400 °C": {"r²SCAN": -2.4, "PBEsol": -3.7, "RPBE": -1.4, "spread": 2.3}}, "in_r²SCAN": {"start's_distance_from_the_void_Å": 1.5, "at_the_start": {"neighbours": {"Ru": {"count": 10, "shortest_Å": 2.61, "mean_Å": 2.77}}, "charge_e": 0.43, "volume_Å³": 17.4, "moment_μB": 0.0, "atoms_near": "Ru -2.12 -0.25 1.51; Ru -1.40 0.59 -2.16; Ru 1.85 0.19 -1.94; Ru 0.48 -0.41 2.61; Ru 0.87 -2.51 0.68; Ru 0.37 2.59 -0.85; Ru 2.73 -0.42 0.43; Ru 0.26 -2.00 -2.03; Ru 1.67 1.90 1.51; Ru -0.93 2.08 1.95; P -2.94 0.56 -0.38; Ru -1.80 -2.80 1.09"}, "host_atoms_displaced_over_1_Å_at_the_start": {"P": 1, "Ru": 2}, "rise_in_the_cell's_pressure_on_insertion_GPa": 5.74, "estimated_change_at_a_relaxed_volume_eV": {"solution_energy": -0.49, "barrier": -0.27}, "at_the_top": {"neighbours": {"P": {"count": 1, "shortest_Å": 2.97, "mean_Å": 2.97}, "Ru": {"count": 9, "shortest_Å": 2.65, "mean_Å": 2.78}}, "charge_e": 0.43, "volume_Å³": 17.9, "moment_μB": 0.0, "atoms_near": "Ru -1.65 0.90 1.86; Ru 1.47 -1.70 1.41; Ru 0.85 -1.34 -2.13; Ru 2.07 0.98 -1.42; Ru -1.40 -1.84 1.43; Ru 0.46 2.73 0.15; Ru -1.01 1.81 -1.86; P -2.47 1.64 -0.07; Ru 0.83 0.67 2.82; Ru 2.87 0.57 0.97; P -0.83 -3.08 -0.40; Ru -1.55 -0.42 -3.12; Ru 3.14 -1.44 -0.81; Ru -2.73 -1.97 -1.23"}, "moving_most_across_the_top": "the guest", "at_the_end": {"neighbours": {"P": {"count": 1, "shortest_Å": 2.93, "mean_Å": 2.93}, "Ru": {"count": 10, "shortest_Å": 2.6, "mean_Å": 2.81}}, "charge_e": 0.5, "volume_Å³": 17.2, "moment_μB": 0.0}, "jump_Å": 2.26, "neighbours_left_behind": 4, "other_atoms_that_moved_over_1_Å": ["Ru 2.0", "Ru 1.5", "P 1.3", "Ru 1.0", "P 1.0", "P 1.0"], "band": [[0.0, 0.0], [0.2, 0.48], [0.4, 1.11], [0.7, 1.62], [1.2, 1.9], [1.7, 1.72], [1.9, 1.65], [2.0, 1.47], [2.0, 1.72], [2.1, 1.88], [2.3, 1.83]], "band's_warnings": ["neb_end_point"], "other_bands'_tops_eV": ["1.97"], "moved_with_spin": false, "rise_in_the_cell's_pressure_from_start_to_top_GPa": 1.43}}, {"cell": 2, "solution_energy_eV": {"r²SCAN": 3.65, "PBEsol": 3.51, "RPBE": 3.4}, "barrier_eV": {"r²SCAN": 1.6, "PBEsol": 1.59, "RPBE": 1.41}, "top_over_the_element_eV": {"r²SCAN": 5.25, "PBEsol": 5.1, "RPBE": 4.81}, "end_over_start_eV": {"r²SCAN": 1.5, "PBEsol": 1.52, "RPBE": 1.34}, "log10_of_the_hop's_rate_per_s": {"100 °C": {"r²SCAN": -8.7, "PBEsol": -8.6, "RPBE": -6.1, "spread": 2.6}, "400 °C": {"r²SCAN": 1.2, "PBEsol": 1.2, "RPBE": 2.6, "spread": 1.4}}, "in_r²SCAN": {"start's_distance_from_the_void_Å": 1.5, "at_the_start": {"neighbours": {"P": {"count": 2, "shortest_Å": 2.82, "mean_Å": 2.88}, "Ru": {"count": 8, "shortest_Å": 2.64, "mean_Å": 2.92}}, "charge_e": 0.5, "volume_Å³": 19.4, "moment_μB": 0.0, "atoms_near": "Ru -0.56 -2.29 1.18; Ru -0.42 -0.42 -2.64; Ru -0.40 1.57 2.25; P 2.37 1.24 0.90; Ru 2.26 -1.01 1.38; Ru 1.37 2.29 -1.04; Ru -2.70 -1.03 0.07; P -2.24 1.88 0.21; P 1.96 0.03 -2.52; Ru -0.72 -2.82 -1.43; Ru -2.83 0.77 -1.69"}, "host_atoms_displaced_over_1_Å_at_the_start": {"P": 1, "Ru": 2}, "rise_in_the_cell's_pressure_on_insertion_GPa": 6.71, "estimated_change_at_a_relaxed_volume_eV": {"solution_energy": -0.65, "barrier": -0.13}, "at_the_top": {"neighbours": {"P": {"count": 1, "shortest_Å": 2.91, "mean_Å": 2.91}, "Ru": {"count": 9, "shortest_Å": 2.6, "mean_Å": 2.9}}, "charge_e": 0.53, "volume_Å³": 19.3, "moment_μB": 0.0}, "moving_most_across_the_top": "P, 3.3 Å from the guest", "at_the_end": {"neighbours": {"P": {"count": 1, "shortest_Å": 2.94, "mean_Å": 2.94}, "Ru": {"count": 10, "shortest_Å": 2.55, "mean_Å": 2.86}}, "charge_e": 0.5, "volume_Å³": 17.6, "moment_μB": 0.0}, "jump_Å": 2.55, "neighbours_left_behind": 6, "other_atoms_that_moved_over_1_Å": ["P 2.6", "Ru 2.2"], "band": [[0.0, 0.0], [0.1, 0.08], [0.6, 0.56], [1.2, 0.74], [1.5, 1.61], [1.6, 1.43], [1.7, 1.52], [2.2, 1.42], [2.5, 1.52], [2.6, 1.55], [2.5, 1.43]], "band's_warnings": ["neb_end_point"], "other_bands'_tops_eV": ["2.43 (unfinished)"], "moved_with_spin": false, "rise_in_the_cell's_pressure_from_start_to_top_GPa": 0.64}}, {"cell": 2, "took_the_site_of_a_host_atom": "P", "solution_energy_eV": {"r²SCAN": 2.77, "PBEsol": 2.64, "RPBE": 2.68}, "end_over_start_eV": {"PBEsol": 0.35, "RPBE": 0.41}, "log10_of_the_hop's_rate_per_s": {"100 °C": {"r²SCAN": -15.0, "PBEsol": -14.6, "RPBE": -12.7, "spread": 2.3}, "400 °C": {"r²SCAN": -2.3, "PBEsol": -2.1, "RPBE": -1.0, "spread": 1.3}}, "in_r²SCAN": {"start's_distance_from_the_void_Å": 1.1, "at_the_start": {"neighbours": {"Ru": {"count": 9, "shortest_Å": 2.65, "mean_Å": 2.82}}, "charge_e": 0.39, "volume_Å³": 18.9, "moment_μB": 0.0, "cell's_moment_μB": 0.6}, "host_atoms_displaced_over_1_Å_at_the_start": {"P": 1, "Ru": 6}, "rise_in_the_cell's_pressure_on_insertion_GPa": 5.24, "estimated_change_at_a_relaxed_volume_eV": {"solution_energy": -0.4, "barrier": -0.11}, "at_the_top": {"neighbours": {"Ru": {"count": 8, "shortest_Å": 2.51, "mean_Å": 2.76}}, "charge_e": 0.46, "volume_Å³": 18.6, "moment_μB": 0.0, "atoms_near": "Ru -1.11 1.76 1.41; Ru -0.94 -0.65 -2.37; Ru 1.27 -2.27 -0.50; Ru 2.61 0.10 -0.54; Ru -0.90 2.09 -1.55; Ru -0.17 -2.16 1.77; Ru 1.78 -0.09 2.20; Ru 2.10 2.26 0.87; P -0.50 -0.42 3.20; P -0.92 -2.86 -1.30; P 1.83 -0.73 -2.69; P -2.82 0.76 -1.70; Ru -2.54 -2.53 0.26"}, "moving_most_across_the_top": "Ru, 2.5 Å from the guest", "at_the_end": {"neighbours": {"P": {"count": 2, "shortest_Å": 2.97, "mean_Å": 2.98}, "Ru": {"count": 11, "shortest_Å": 2.59, "mean_Å": 2.97}}, "charge_e": 0.52, "volume_Å³": 18.4, "moment_μB": 0.0}, "jump_Å": 2.15, "neighbours_left_behind": 5, "other_atoms_that_moved_over_1_Å": ["Ru 2.7"], "band": [[0.0, 0.0], [0.1, 0.13], [0.1, 0.31], [0.1, 0.83], [0.2, 1.87], [0.5, 2.13], [0.8, 2.01], [1.4, 1.65], [1.9, 0.94], [2.0, 0.73], [2.1, 0.64]], "other_bands'_tops_eV": ["2.20", "2.16 (to no well)", "2.30 (unfinished)"], "moved_with_spin": false, "rise_in_the_cell's_pressure_from_start_to_top_GPa": 0.68}}, {"cell": 3, "took_the_site_of_a_host_atom": "Ru", "solution_energy_eV": {"r²SCAN": 1.22, "PBEsol": 0.74, "RPBE": 1.08}, "barrier_eV": {"r²SCAN": 2.37, "PBEsol": 2.53, "RPBE": 2.28}, "top_over_the_element_eV": {"r²SCAN": 3.6, "PBEsol": 3.27, "RPBE": 3.36}, "end_over_start_eV": {"r²SCAN": 2.01, "PBEsol": 2.14, "RPBE": 1.95}, "log10_of_the_hop's_rate_per_s": {"100 °C": {"r²SCAN": -19.1, "PBEsol": -21.2, "RPBE": -17.9, "spread": 3.3}, "400 °C": {"r²SCAN": -4.6, "PBEsol": -5.8, "RPBE": -3.9, "spread": 1.9}}, "in_r²SCAN": {"start's_distance_from_the_void_Å": 3.1, "at_the_start": {"neighbours": {"P": {"count": 1, "shortest_Å": 2.78, "mean_Å": 2.78}, "Ru": {"count": 11, "shortest_Å": 2.62, "mean_Å": 2.99}}, "charge_e": 0.62, "volume_Å³": 18.1, "moment_μB": 0.0, "atoms_near": "Ru 2.23 1.08 0.85; Ru -2.61 0.06 0.46; P 0.18 -1.55 -2.31; Ru -0.73 -1.97 1.84; Ru 0.47 -2.84 -0.52; Ru 0.57 2.51 -1.41; Ru -1.84 1.42 -1.84; Ru 0.51 0.28 2.92; P -1.84 2.39 0.32; Ru 2.03 -1.73 1.55; P 2.97 -0.85 -0.43; Ru 0.73 0.49 -3.15; Ru 0.06 2.87 1.67; Ru -2.14 -2.60 -0.31; P -1.82 -0.36 3.00"}, "host_atoms_displaced_over_1_Å_at_the_start": {"P": 4, "Ru": 3}, "rise_in_the_cell's_pressure_on_insertion_GPa": 3.62, "estimated_change_at_a_relaxed_volume_eV": {"solution_energy": -0.19, "barrier": -0.28}, "at_the_top": {"neighbours": {"Ru": {"count": 8, "shortest_Å": 2.65, "mean_Å": 2.85}}, "charge_e": 0.46, "volume_Å³": 19.7, "moment_μB": 0.0, "atoms_near": "Ru 1.39 2.14 0.70; Ru -2.08 -1.33 1.01; Ru -0.89 1.21 2.31; Ru 1.80 -1.92 0.83; Ru -0.72 -2.23 -1.60; Ru -0.28 0.28 -2.82; P 2.01 -0.22 -2.27; Ru 3.06 0.26 -0.29; Ru 1.61 1.95 -1.97; P -2.45 0.20 -2.28; Ru 0.97 -0.74 3.25; P 0.29 -3.49 -0.02; P 1.61 1.39 2.86"}, "moving_most_across_the_top": "Ru, 2.8 Å from the guest", "at_the_end": {"neighbours": {"P": {"count": 2, "shortest_Å": 2.88, "mean_Å": 2.93}, "Ru": {"count": 8, "shortest_Å": 2.61, "mean_Å": 2.86}}, "charge_e": 0.55, "volume_Å³": 19.2, "moment_μB": 0.0}, "jump_Å": 1.96, "neighbours_left_behind": 6, "other_atoms_that_moved_over_1_Å": ["P 2.0", "Ru 1.7", "Ru 1.6", "P 1.3", "Ru 1.2", "P 1.1", "Ru 1.1"], "band": [[0.0, 0.0], [0.4, 0.43], [0.6, 0.83], [0.7, 0.93], [0.7, 0.75], [0.7, 0.59], [0.9, 1.59], [1.6, 2.44], [1.9, 2.16], [2.0, 2.15], [2.0, 2.03]], "other_bands'_tops_eV": ["2.66 (unfinished)", "3.62 (unfinished)", "4.12 (unfinished)", "2.88 (unfinished)"], "proposed_paths_that_gave_no_band": 1, "moved_with_spin": false, "rise_in_the_cell's_pressure_from_start_to_top_GPa": 2.04}}, {"cell": 3, "took_the_site_of_a_host_atom": "P", "doubts": ["Some of these results are doubtful; see the notes after them."], "solution_energy_eV": {"r²SCAN": 1.12, "PBEsol": 0.76, "RPBE": 1.05}, "barrier_eV": {"r²SCAN": 2.35, "PBEsol": 2.64, "RPBE": 2.2}, "top_over_the_element_eV": {"r²SCAN": 3.47, "PBEsol": 3.4, "RPBE": 3.25}, "end_over_start_eV": {"r²SCAN": 2.19, "PBEsol": 2.46}, "log10_of_the_hop's_rate_per_s": {"100 °C": {"r²SCAN": -18.9, "PBEsol": -22.8, "RPBE": -16.8, "spread": 6.0}, "400 °C": {"r²SCAN": -4.5, "PBEsol": -6.7, "RPBE": -3.3, "spread": 3.4}}, "in_r²SCAN": {"start's_distance_from_the_void_Å": 2.4, "at_the_start": {"neighbours": {"Ru": {"count": 10, "shortest_Å": 2.64, "mean_Å": 2.89}}, "charge_e": 0.44, "volume_Å³": 19.1, "moment_μB": 0.0, "atoms_near": "Ru -0.40 -2.50 -0.75; Ru 0.22 2.61 -0.63; Ru 0.01 -1.97 1.90; Ru 0.34 -0.83 -2.62; Ru 2.31 1.36 0.71; Ru -1.95 1.87 0.69; Ru -1.22 0.13 2.55; Ru -2.28 -0.28 -2.09; Ru 0.16 2.34 2.17; Ru 2.32 0.99 -2.15; P -1.52 2.09 -2.10; P 3.35 -0.47 -0.12; Ru 2.33 -2.28 -1.09; Ru 1.28 -0.06 3.24"}, "host_atoms_displaced_over_1_Å_at_the_start": {"P": 1, "Ru": 4}, "rise_in_the_cell's_pressure_on_insertion_GPa": 4.25, "estimated_change_at_a_relaxed_volume_eV": {"solution_energy": -0.26, "barrier": -0.22}, "at_the_top": {"neighbours": {"P": {"count": 1, "shortest_Å": 2.98, "mean_Å": 2.98}, "Ru": {"count": 9, "shortest_Å": 2.67, "mean_Å": 2.85}}, "charge_e": 0.49, "volume_Å³": 19.0, "moment_μB": 0.0, "atoms_near": "Ru -2.31 0.56 1.22; Ru 1.98 -1.13 1.44; Ru 1.62 0.66 -2.10; Ru -0.85 -1.25 2.31; Ru 2.22 1.68 0.37; Ru -1.80 -2.08 -0.56; Ru -0.10 -1.29 -2.59; P 2.75 -0.82 -0.82; Ru 0.33 2.80 -1.28; Ru 0.94 -2.98 -0.65; P -1.76 2.68 0.31; P -0.95 0.76 -3.09; Ru 0.08 3.23 1.53; Ru -2.28 2.10 -1.82"}, "moving_most_across_the_top": "Ru, 2.7 Å from the guest", "at_the_end": {"neighbours": {"Ru": {"count": 9, "shortest_Å": 2.73, "mean_Å": 2.88}}, "charge_e": 0.51, "volume_Å³": 19.1, "moment_μB": 0.0}, "jump_Å": 2.56, "neighbours_left_behind": 6, "other_atoms_that_moved_over_1_Å": ["Ru 2.8", "Ru 1.6", "Ru 1.2", "Ru 1.2", "P 1.1"], "band": [[0.0, 0.0], [0.1, 0.2], [0.1, 0.04], [0.1, 1.12], [0.3, 0.7], [1.6, 1.87], [2.2, 2.0], [2.1, 1.53], [2.4, 2.13], [2.5, 2.41], [2.6, 2.18]], "other_bands'_tops_eV": ["2.71", "3.03 (unfinished)", "3.60 (unfinished)"], "moved_with_spin": false, "rise_in_the_cell's_pressure_from_start_to_top_GPa": 1.53}, "notes_on_the_results": {"doubts": ["The motion across the top is chiefly that of other atoms, so the barrier of the hopping atom's own step may differ."]}}], "run_times": ["a search for paths on the learned potential PET-MAD-S 1.6 (101 atoms): 4,980 s on 16 vCPUs (AMD EPYC).", "r²SCAN relaxations and elastic bands in our DFT code, for a guest in a void, 12 runs (101 atoms): 25 to 142 s each on one H100.", "searches for saddles and their ends with a learned potential, and not DFT, 7 runs (101 atoms): 20 to 114 s each on one shared H100.", "searches for lower electronic states, and single points in r²SCAN, PBEsol and RPBE, in our DFT code, 7 runs (100 to 101 atoms): 36 to 115 s each on one H100.", "a search for paths on the learned potential PET-MAD-S 1.6, 2 runs (101 atoms): 1,462 to 2,445 s each on 4 vCPUs (AMD EPYC, Intel Xeon).", "r²SCAN relaxation of an element's crystal in our DFT code (2 atoms): 18 s on 8 vCPUs (AMD EPYC).", "PBEsol relaxation of an element's crystal in our DFT code (2 atoms): 12 s on 8 vCPUs (AMD EPYC).", "RPBE relaxation of an element's crystal in our DFT code (2 atoms): 13 s on 8 vCPUs (AMD EPYC).", "searches for lower electronic states, and single points in r²SCAN, PBEsol and RPBE, in our DFT code, 2 runs (100 atoms): 35 to 36 s each on one H200."]}